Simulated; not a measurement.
{"formula": "Ba2MnSnO6", "space_group": "Fm-3m", "property": "dielectric response", "method": {"name": "r²SCAN+U (U = 1.7 eV on Mn) finite displacements for the vibrations and the Born charges, by forces and Berry phases, and HSE06 perturbation theory for the electronic permittivity, at 0 K, in its magnetic order and averaged over that order's domains", "program": "dft", "known_error": "In our tests of this method on magnetic insulators in which HSE06 gave a value, most of them with a U, the electronic permittivity was typically 5% from the measured one (12 crystals, whose mean errors reached 10%), and the static one typically 7% (15, many measured at room temperature, whose mean errors reached 21%)."}, "notes": ["Perturbation theory here doesn't take r²SCAN with spin, so the electronic permittivity is HSE06's, on the same structure.", "The indices and the reflectance, at normal incidence, hold well below the gap and above the vibrations, and the polarisability is by Clausius and Mossotti's relation.", "Tensors have x along a and y in the plane of a and b, and a Born tensor is that of the atom at its site's listed position, with a row for each direction of the field.", "The listed frequencies are harmonic, at Γ and transverse, with each degenerate set given once. Stability away from Γ wasn't calculated.", "The values leave out spin–orbit coupling.", "The remaining notes are on the crystal's structure and ground state.", "In our tests on oxides, the gap in r²SCAN with a U missed measured ones by 0.5 eV on average, and was about as often too wide as too narrow.", "r²SCAN+U can choose the wrong magnetic order, or give one to a crystal that really has none."], "caution": "Some of these results are doubtful; see the notes after them.", "structure": {"cell": {"a": 8.035}, "sites": [["Ba", "8c", 0.25, 0.25, 0.25], ["Mn", "4a", 0, 0, 0], ["Sn", "4b", 0.5, 0.5, 0.5], ["O", "24e", 0.2418, 0, 0]], "relaxed_in": "r²SCAN+U (U = 1.7 eV on Mn)", "starting_structure": "a calculated one from the Alexandria database"}, "values": {"static_permittivity": 21.2, "electronic_permittivity": 5.53, "ionic_permittivity": 15.7, "refractive_index": 2.35, "principal_refractive_indices": [2.352, 2.352, 2.352], "birefringence": 0.0, "reflectance_below_the_gap": 0.163, "electronic_polarisability_Å3_per_formula_unit": 18.6, "static_permittivity_tensor": [[21.2, 0, 0], [0, 21.2, 0], [0, 0, 21.2]], "electronic_permittivity_tensor": [[5.53, 0, 0], [0, 5.53, 0], [0, 0, 5.53]], "born_charges_e": [{"site": "Ba", "mean": 2.75}, {"site": "Mn", "mean": 4.69}, {"site": "Sn", "mean": 5.84}, {"site": "O", "mean": -2.67, "tensor": [[-4.53, 0, 0], [0, -1.74, 0], [0, 0, -1.74]]}], "infrared_active_frequencies_cm-1": [160, 255, 352, 513], "permittivity_that_each_adds": [1.33, 10.0, 1.81, 2.49], "other_optical_frequencies_cm-1": [135, 152, 270, 370, 465, 716], "highest_polar_longitudinal_frequency_cm-1": 685}, "ground_state": {"method": "r²SCAN+U", "program": "dft", "energy_above_hull_meV_per_atom": 71, "magnetic_order": "antiferromagnetic"}, "notes_on_the_results": {"notes": ["Of the 15.7 that the ions add to the mean permittivity, 10.0 comes from the vibration at 255 cm⁻¹ (kinetic energy 63% O and 36% Sn), 2.49 from that at 513 cm⁻¹ (97% O) and 1.81 from that at 352 cm⁻¹ (78% Mn, 12% O and 10% Sn). The lowest vibration that adds 0.1 or more is at 160 cm⁻¹ (49% Ba, 31% Sn and 11% O), and adds 1.33. The polar vibrations' mean frequency, weighted by what each adds and taken over inverse squares, is 260 cm⁻¹.", "The lowest optical vibration's kinetic energy is 100% Ba, and the highest one's 100% O.", "Where the gap without exact exchange is narrow or closed, as it is here, HSE06's electronic permittivity can be far off.", "Whether it has a gap depends on its magnetic state, since it is a metal in at least one other that was tried.", "The structure's symmetry forbids piezoelectricity.", "A comparison in PBEsol, with a U of 3.9 eV on Mn, on the crystal relaxed again, gave no result. In PBEsol+U the least direct gap is only 0.26 eV, under our limit of 0.3 eV, below which the response to a field may not be converged. That relaxation, and any run in PBEsol with phonons or Berry phases, count in this record's times, but not in its values."]}, "run_times": {"this_property": ["r²SCAN+U finite-difference Γ-point phonons with their ground state (20 atoms, 150 k-points, spin-polarised): 4.7 min on 16 vCPUs (Intel Xeon).", "r²SCAN+U single point with Berry-phase polarisation, 13 runs (20 atoms, 245 k-points, spin-polarised): 8 to 94 s each on 16 vCPUs (Intel Xeon), summing to 8.1 min.", "HSE06 single point (20 atoms, 36 k-points, spin-polarised): 33 s on 16 vCPUs (Intel Xeon).", "HSE06 DFPT permittivity and Born charges with their ground state (20 atoms, 36 k-points, further k-points of its own for the field's response, spin-polarised): 8.6 min on 32 vCPUs (Intel Xeon).", "PBEsol+U single point, 14 runs (20 atoms, spin-polarised): from 9 s (36 k-points) to 65 s (256 k-points) on 4 vCPUs (Intel Xeon), summing to 4.8 min.", "PBEsol+U search for the lowest filling of the orbitals, 2 runs (20 atoms, 18 k-points, spin-polarised, light settings): 7 to 9 s each on 4 vCPUs (Intel Xeon).", "PBEsol+U relaxation (20 atoms, 72 k-points, spin-polarised, 5 steps): 10 s on 16 vCPUs (Intel Xeon).", "PBEsol+U single point with band energies, 2 runs (20 atoms, 150 k-points, spin-polarised): 20 s (bands at 79 k-points) and 21 s (bands at 34 k-points) on 16 vCPUs (Intel Xeon).", "Together these used 8.7 vCPU-hours."]}}